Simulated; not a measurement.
{"formula": "Y4SnN3", "space_group": "P6_3/mmc", "property": "optical response and colour of a metal", "method": {"name": "r²SCAN", "program": "dft", "known_error": "In our tests on 21 metals, its reflectance near 633 nm missed the measured one by 4 percentage points in the median, but by 19 to 28 in copper, TiN and AuAl₂, and in an earlier test by 38 in VN."}, "notes": ["The spectrum is that of independent particles, without local fields or spin–orbit coupling. The free electrons' damping isn't calculated, but taken as 0.1 eV. The transitions between bands are smeared by 0.1 eV, and their lifetimes, which would smooth peaks and dips, are left out.", "A reflectance is a flat surface's at normal incidence, and the colour is that of its mirror reflection in daylight. They and ε are means over polarisations. The film is free-standing and has that mean ε, and the sunlight is AM1.5G. The sphere is far smaller than the wavelength, and a value for a range is a mean over photon energy.", "The lowest plasmon is taken as the first energy at which ε₁ rises through zero with an ε₂ under 2, or under 5 if that zero is sharp. The strongest peak of energy loss can lie far higher. Over 8 eV ε₁ often grazes zero, so the plasmon can be many eV wide, and another zero could have counted. Its energy hasn't been tested against measurement."], "values": {"unscreened_plasma_energy_of_free_electrons_eV": 3.33, "least_unscreened_plasma_energy_over_polarisations_eV": 1.5, "polarisation_of_plasmon_and_onset": "across c", "lowest_plasmon_eV": 12.9, "interband_onset_eV": null, "reflectance_percent": {"450 nm": 31, "550 nm": 36, "633 nm": 42, "650 nm": 43}, "permittivity_at_633_nm": {"ε1": -1.7, "ε2": 6.8}, "interband_ε2": {"0.5 eV": 28, "0.75 eV": 25, "1 eV": 24, "1.25 eV": 24, "1.5 eV": 15, "2 eV": 6.5, "3 eV": 5.8, "5 eV": 6.7}, "plasmonic_quality_−ε1/ε2_at_633_nm": 0.25, "colour_CIELAB": {"L*": 68, "a*": 0, "b*": 7, "C*": 7}, "sunlight_absorbed_by_an_opaque_piece_percent": 51, "daylight_through_a_10_nm_film_percent": 53, "width_of_hyperbolic_range_eV": 0.0, "absorption_of_a_small_sphere_in_water_um2_per_um3": {"400 to 700 nm": 26, "700 to 1350 nm": 9.4}, "mean_interband_ε2_from_800_to_2500_nm": 24}, "structure": {"cell": {"a": 3.506, "c": 26.522}, "sites": [["Y", "4e", 0, 0, 0.1547], ["Y", "4f", "1/3", "2/3", 0.0514], ["Sn", "2c", "1/3", "2/3", 0.25], ["N", "2a", 0, 0, 0], ["N", "4f", "1/3", "2/3", 0.6086]], "relaxed_in": "r²SCAN", "starting_structure": "a calculated one from the Open Quantum Materials Database"}, "ground_state": {"method": "r²SCAN", "program": "dft", "energy_above_hull_meV_per_atom": 35, "magnetic_order": "none"}, "notes_on_the_results": {"notes": ["The free electrons' plasma energy is 3.33 eV (3.9 across c and 1.5 along c). The plasmon is given for light polarised across c, where the crystal conducts best. That polarisation's ε₁ first rises through zero at 2.79 eV, but with an ε₂ of 4.8 that is too damped to count as a plasmon. With such a loss a zero counts only if its width is under a fifth of its energy, and this one's width is 1.66 eV. The lowest zero that is sharp, or has little loss, is the plasmon at 12.90 eV. By axis, the lowest plasmons are: none under 8 eV (a zero at 2.79 eV is too damped) across c and 1.74 eV (a zero at 0.23 eV is too damped) along c.", "Up to 8 eV, the mean ε₂ of the transitions between bands has local peaks of 29 at 0.6 eV and 6.8 at 5.1 eV. For light polarised across c, the ε₂ of the transitions between bands is already over 1 at 0.3 eV, the lowest energy that is looked at, so no onset is given. A clear window, in which it stays under 1 just above the plasmon, is looked for only where the plasmon lies under 5 eV.", "At 633 nm, by axis, ε is −4.4 + 8.4i across c and 3.6 + 3.6i along c. Depending on the polarisation, it reflects 53% across c and 19% along c, a contrast of 35 points by the unrounded values.", "Between 0.5 and 5 eV, a small sphere of it in water absorbs with its most prominent peak at 2.61 eV, where its cross-section for each volume is 34 μm² per μm³ and ε is −1.4 + 5.3i for the polarisation that absorbs most. By 5 eV that cross-section has risen further, to 41. The sphere's plasmon needs ε₁ near −3.5 and a small ε₂.", "From 1.74 eV to 2.78 eV, ε₁ is negative for one polarisation and positive for another, and that is the widest of several such stretches. But to count as hyperbolic it has to be larger in size than ε₂ in both, and no such range is 0.05 eV wide. Within that stretch it comes nearest at 1.85 eV, where ε is −5.9 + 9.9i across c and 2.1 + 3.4i along c."]}, "run_times": {"this_property": ["r²SCAN single point with independent-particle optics (16 atoms, 288 k-points, 198 bands, k·p interpolation between the k-points): 2.4 min on 4 vCPUs (AMD EPYC)."]}}